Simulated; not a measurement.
{"formula": "Bi3AsTe6", "space_group": "R3m", "property": "refractive index and optical absorption", "method": {"name": "r²SCAN with spin–orbit coupling, by independent particles, with the shift that would give HSE06's gap without the coupling, and without excitons, local fields or phonons", "program": "dft"}, "notes": ["Optical spectrum by independent particles, in the DFT code with r²SCAN and spin–orbit coupling, on the structure that r²SCAN+rVV10 relaxed, without excitons, local fields or phonons. Each transition is smeared by 0.1 eV, which limits how well an onset is placed.", "The remaining notes are on the crystal's structure and ground state.", "Without spin–orbit coupling, the gap in r²SCAN+rVV10 of a compound of Pb, Bi or Po can be far wider than the real one, as it is in PbTe and Bi₂Te₃.", "With spin–orbit coupling a gap in r²SCAN+rVV10 is usually too narrow, so it needn't be nearer the real one than the gap without."], "caution": "Some of these results are doubtful; see the notes after them.", "structure": {"cell": {"a": 4.304, "c": 62.139}, "sites": [["Bi", "3a", 0, 0, 0], ["Bi", "3a", 0, 0, 0.1056], ["Bi", "3a", 0, 0, 0.506], ["As", "3a", 0, 0, 0.6049], ["Te", "3a", 0, 0, 0.2009], ["Te", "3a", 0, 0, 0.2998], ["Te", "3a", 0, 0, 0.4107], ["Te", "3a", 0, 0, 0.6952], ["Te", "3a", 0, 0, 0.8058], ["Te", "3a", 0, 0, 0.9148]], "relaxed_in": "r²SCAN+rVV10", "starting_structure": "a calculated one, made by putting other elements into a structure from the Materials Project or the Crystallography Open Database and relaxing it with the learned potential PET-OMat"}, "values": {"refractive_index_at_589_nm": null, "onset_of_direct_absorption_at_1_per_μm_eV": null}, "ground_state": {"method": "r²SCAN+rVV10", "program": "dft", "energy_above_hull_meV_per_atom": 21, "magnetic_order": "none"}, "notes_on_the_results": {"notes": ["Since the unshifted direct gap with the coupling is so narrow, none of the figures in these notes is given as a value.", "Every transition is moved up by 0.16 eV, which without the coupling would make the least direct gap 0.65 eV, as in HSE06. The coupling narrows r²SCAN's least direct gap by 0.34 eV, to 0.15 eV, which the shift makes 0.31 eV. It narrows r²SCAN's band gap by 0.44 eV, and the same change turns the 0.65 eV in HSE06 into 0.21 eV.", "Averaged over polarisations, absorption reaches 1 per μm (10⁴ cm⁻¹) at 0.31 eV, which is 0.10 eV above the band gap of 0.21 eV, and 10 per μm at 0.87 eV. At 589 nm (2.10 eV) it is 102 per μm.", "The polarisations' onsets lie close together: their spread, from where one reaches 1 per μm to where all do, is 0.04 eV.", "Up to 7 eV, the mean ε₂ has peaks of 17 at 0.5 eV and 56 at 1.7 eV.", "With the ions held, the mean permittivity is 45.74 in the static limit, for a long-wave index of 6.76 and a birefringence of 1.246. At 589 nm the mean refractive index is 4.27 (4.10 across c and 4.61 along c), with a birefringence of 0.506. That photon's energy lies above the direct gap, so the index there is the real part of a complex one, and can change fast with the wavelength. The mean index doesn't rise from 656 nm to 486, where it is 5.16 and 3.05, so it has no Abbe number.", "Sunlight (AM1.5G) offers 69.0 mA/cm² above the band gap of 0.21 eV, of which a film 500 nm thick on a mirror, with no reflection at its front, absorbs 68.8 by direct transitions. With only the radiative loss of a perfect absorber with that gap, the film's efficiency would be 1.7%.", "Without the coupling, by the same functional and shift, absorption would reach 1 per μm at 0.79 eV, which is 0.14 eV above its band gap of 0.65 eV; at 589 nm the absorption would be 108 per μm and the index 6.72; the film's efficiency would be 19.4%.", "Local fields would lower the index and the absorption most for light polarised perpendicular to its layers. The shift exceeds the unshifted direct gap with the coupling, so the strength of the absorption near the edge is uncertain. The coupling could be strong enough here to have inverted the bands, which this crystal's symmetry wouldn't show. If it has, this isn't an ordinary insulator's spectrum. With the coupling the unshifted direct gap is under 0.15 eV. In this sum one k-point at so narrow a gap stands for its whole cell of the mesh, or is missed, so the absorption near the edge and the permittivity can be out several times over."], "on_the_method": {"known_error": "Our tests don't cover a spectrum that fails its checks."}}, "run_times": {"this_property": ["r²SCAN single point, 2 runs (10 atoms): 11 s (49 k-points) and 21 s (169 k-points) on 4 vCPUs (AMD EPYC).", "r²SCAN single point with band energies, 2 runs (10 atoms, 100 k-points): 15 s (bands at 3 k-points) and 36 s (bands at 48 k-points) on 4 vCPUs (AMD EPYC).", "HSE06 single point with band energies (10 atoms, 49 k-points, bands at 3 k-points): 51 s on 16 vCPUs (AMD EPYC).", "r²SCAN+SOC single point with band energies (10 atoms, 49 k-points, with a search for the band edges over many further k-points): 1.7 min on 16 vCPUs (AMD EPYC).", "r²SCAN+SOC ground state and band symmetries (10 atoms, 6×6×6 k-mesh): 1.7 min on 16 vCPUs (AMD EPYC).", "r²SCAN+SOC single point with independent-particle optics (10 atoms, 100 k-points, 2,700-point k-mesh for the optics, 116 empty bands): 67 min on 16 vCPUs (AMD EPYC).", "r²SCAN single point with independent-particle optics (10 atoms, 100 k-points, 2,700-point k-mesh for the optics, 58 empty bands): 3.9 min on 16 vCPUs (AMD EPYC).", "r²SCAN single point with independent-particle optics (10 atoms, 121 k-points, 58 empty bands): 5.4 min on 4 vCPUs (AMD EPYC).", "Together these used 21 vCPU-hours."]}}